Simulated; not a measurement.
{"formula": "NiF3", "space_group": "R-3", "property": "infrared spectrum", "method": {"name": "PBEsol+U (U = 6.2 eV on Ni), from the harmonic vibrations at Γ and the Born charges", "program": "dft", "known_error": "In our tests of r²SCAN on 200 measured infrared and Raman lines of 41 crystals, half of the frequencies were within 1.6% and nine in ten within 7%, soft ones worst, but no intensity was compared with a measurement; none of those tests was in PBEsol+U."}, "notes": ["By symmetry, the optical modes are 3Ag + 3Eg, seen in Raman spectra alone; and 4Au + 4Eu, seen in infrared spectra alone.", "The lines are at their harmonic, transverse frequencies. Stability away from Γ wasn't calculated. Only some are described one by one, mostly the strongest. Intensities are areas, averaged over directions and for a mole of the formula as it's written. A relative one has the largest as 100, and is null where symmetry forbids the line. Brackets give the direction of the field that is absorbed. Only the main shares of the kinetic energy are given. A line with no motion named may still stretch bonds.", "The remaining notes are on the crystal's structure and ground state.", "In our tests on five chlorides and bromides, the gap in r²SCAN with a U was up to 1.5 eV too narrow. We have tested no fluoride, whose gap may be several eV too narrow.", "r²SCAN+U can choose the wrong magnetic order, or give one to a crystal that really has none."], "structure": {"cell": {"a": 4.778, "c": 13.001}, "sites": [["Ni", "3a", 0, 0, 0], ["Ni", "3b", 0, 0, 0.5], ["F", "18f", 0.0212, 0.3687, 0.2462]], "relaxed_in": "r²SCAN+U (U = 2.4 eV on Ni)", "starting_structure": "a calculated one from the Materials Project"}, "values": {"infrared_active_lines": 8, "strongest_line_cm-1": 605, "its_intensity_km_per_mol": 454, "total_intensity_km_per_mol": 925, "highest_polar_longitudinal_frequency_cm-1": 655, "lines": [{"frequency_cm-1": 154, "symmetry": "Eg", "relative_intensity": null, "raman_active": true, "kinetic_energy": "F 100%"}, {"frequency_cm-1": 204, "symmetry": "Eu (⊥ c)", "relative_intensity": 8, "raman_active": false, "kinetic_energy": "F 72%, Ni 28%"}, {"frequency_cm-1": 205, "symmetry": "Au (∥ c)", "relative_intensity": 11, "raman_active": false, "kinetic_energy": "Ni 54%, F 46%"}, {"frequency_cm-1": 260, "symmetry": "Eu (⊥ c)", "relative_intensity": 12, "raman_active": false, "kinetic_energy": "Ni 53%, F 47%"}, {"frequency_cm-1": 361, "symmetry": "Au (∥ c)", "relative_intensity": 8, "raman_active": false, "kinetic_energy": "F 64%, Ni 36%", "motion": "stretches Ni–F"}, {"frequency_cm-1": 400, "symmetry": "Eu (⊥ c)", "relative_intensity": 9, "raman_active": false, "kinetic_energy": "F 72%, Ni 28%"}, {"frequency_cm-1": 605, "symmetry": "Au (∥ c)", "relative_intensity": 56, "raman_active": false, "kinetic_energy": "F 59%, Ni 41%", "motion": "stretches Ni–F"}, {"frequency_cm-1": 605, "symmetry": "Eu (⊥ c)", "relative_intensity": 100, "raman_active": false, "kinetic_energy": "F 60%, Ni 40%", "motion": "stretches Ni–F"}], "all_absorbing_lines_cm-1": [204, 205, 260, 314, 361, 400, 605, 605], "their_relative_intensities": [8, 11, 12, 0, 8, 9, 56, 100]}, "ground_state": {"method": "r²SCAN+U", "program": "dft", "energy_above_hull_meV_per_atom": 0, "magnetic_order": "ferromagnetic"}, "notes_on_the_results": {"notes": ["Perturbation theory here doesn't take r²SCAN+U with spin, so the crystal was relaxed again in PBEsol+U, with a U of 6.2 eV on Ni. These results are for that crystal, and the structure that is given is the one from which it began. The new cell is 1.7% larger, and its gap on the k-mesh is 1.37 eV.", "The Born charges, as means over directions and each element's atoms, are 2.55 for Ni and −0.85 for F."]}, "run_times": {"this_property": ["PBEsol+U single point, 2 runs (8 atoms, spin-polarised): 12 s (100 k-points) and 19 s (448 k-points) on 4 vCPUs (Intel Xeon).", "PBEsol+U relaxation (8 atoms, 100 k-points, spin-polarised, 5 steps): 23 s on 4 vCPUs (Intel Xeon).", "PBEsol+U single point with band energies, 2 runs (8 atoms, 448 k-points, spin-polarised): 22 s (bands at 146 k-points) and 25 s (bands at 52 k-points) on 4 vCPUs (Intel Xeon).", "PBEsol+U DFPT Γ-point phonons, permittivity and Born charges with their ground state (8 atoms, 320 k-points, 384-point k-mesh for the field's response in a reduced basis, spin-polarised): 8.0 min on 16 vCPUs (AMD EPYC).", "Together these used 2.2 vCPU-hours."]}}